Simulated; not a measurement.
{"formula": "Sc2Pt2In3Ga", "space_group": "Cm", "property": "orbital make-up of the electronic states", "method": {"name": "r²SCAN, with Löwdin's projections of the states", "program": "our DFT code", "known_error": "In our tests on 61 crystals, our DFT code and VASP agreed within 0.05 eV on a centre and 1 point on a share nine times in ten, but another choice of orbitals often changes a share by 10 to 60% of itself, and typically moves a centre by 0.1 eV, or by 0.3 for an early metal's d and 0.7 for a metal's p."}, "notes": ["Our DFT code projects the states on free atoms' orbitals, made orthogonal by Löwdin's method, and our own script averages over energy, so counts and shares are approximate.", "A shell's centre is the mean energy of the middle 80% of its filled states, over all its element's atoms, and its marks are the means around their 10% and 90% points. Its count includes its share of the bonds, so a formally empty shell has one too.", "Energies are from the Fermi level, and states are counted down to −12 eV, or −17 for Sc 3d, In 5s, In 5p, Ga 4s and Ga 4p. A shell may have gaps between its marks, so its centre is a mean and needn't be a level. Weight in a distant band can pull a mark far out, and the centre too.", "Densities of states are of both spins, and are converged to about 5%, except beside narrow peaks and in dips. Those at the Fermi level are averaged over about 0.1 eV, so beside a steep edge they take in its tail.", "The rest of the states lies in shells that aren't named, such as most elements' outer s, or in no orbital, as between the atoms. Most metals' empty p shells aren't projected on, so their neighbours' counts and shares take in part of that weight.", "The d shell of Sc is wide enough to take in part of the neighbours' states, so its weight in the filled states and at the Fermi level can be too high.", "These states are calculated without spin–orbit coupling, which would split In 5p and Pt 5d."], "values": {"filled_shells": {"Sc 3d": {"electrons_per_atom": 1.7, "centre_eV": -1.96, "lower_mark_eV": -5.6, "upper_mark_eV": -0.2}, "Pt 5d": {"electrons_per_atom": 9.0, "centre_eV": -3.72, "lower_mark_eV": -5.1, "upper_mark_eV": -2.3}, "In 5s": {"electrons_per_atom": 1.1, "centre_eV": -6.28, "lower_mark_eV": -9.0, "upper_mark_eV": -1.9}, "In 5p": {"electrons_per_atom": 2.3, "centre_eV": -3.3, "lower_mark_eV": -7.5, "upper_mark_eV": -0.6}, "Ga 4s": {"electrons_per_atom": 1.1, "centre_eV": -7.05, "lower_mark_eV": -9.4, "upper_mark_eV": -2.1}, "Ga 4p": {"electrons_per_atom": 2.4, "centre_eV": -3.46, "lower_mark_eV": -7.2, "upper_mark_eV": -0.7}}, "states_at_the_fermi_level_per_eV_per_atom": 0.38, "mean_states_per_eV_per_atom_in_ranges_from_the_fermi_level": {"−1.5 to 0 eV": 0.51, "−0.3 to 0 eV": 0.46, "0 to 0.3 eV": 0.33, "0 to 1.5 eV": 0.55}, "shares_at_the_fermi_level_percent": {"Sc 3d": 48, "In 5p": 24, "Pt 5d": 10, "Ga 4p": 7, "In 5s": 2, "Ga 4s": 1, "the rest": 7}, "states_at_the_fermi_level_per_eV_per_atom_of_its_element": {"Sc 3d": 0.73, "Pt 5d": 0.15, "In 5s": 0.022, "In 5p": 0.25, "Ga 4s": 0.027, "Ga 4p": 0.22}}, "structure": {"cell": {"a": 10.085, "b": 4.3, "c": 7.265, "beta": 91.18}, "sites": [["Sc", "2a", 0, 0, 0], ["Sc", "2a", 0.1563, 0, 0.5378], ["Pt", "2a", 0.2773, 0, 0.9842], ["Pt", "2a", 0.8606, 0, 0.5176], ["In", "2a", 0.4342, 0, 0.2987], ["In", "2a", 0.4556, 0, 0.71], ["In", "2a", 0.708, 0, 0.2053], ["Ga", "2a", 0.7201, 0, 0.8059]], "relaxed_in": "r²SCAN", "starting_structure": "a calculated one from the Open Quantum Materials Database"}, "ground_state": {"method": "r²SCAN", "program": "our DFT code", "energy_above_hull_meV_per_atom": 42, "magnetic_order": "none"}, "notes_on_the_results": {"notes": ["Within 1.5 eV of the Fermi level the density of states, per eV and atom and averaged over about 0.1 eV, is highest (1.06) at the upper end of that range. Within 1.5 eV of the Fermi level it is lowest (0.25) at +0.55 eV."]}, "run_times": {"this_property": ["Our DFT code, r²SCAN single point with density of states (8 atoms, 405 k-points, 2,601-point k-mesh for the density of states): 68 s on 16 vCPUs (AMD EPYC)."]}}